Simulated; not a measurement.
{"material": "amorphous Hf₅₈Al₄₂ oxynitride with 43% N", "family": "amorphous high-κ oxides", "design": {"base": "Hf", "second": "Al", "second_percent": 42, "third": null, "third_percent": 0, "fourth": null, "fourth_percent": 0, "nitrogen": 43}, "nominal_atomic_percent": {"Al": 16.98, "Hf": 23.45, "N": 25.61, "O": 33.95}, "method": "One cell of this glass, which learned potentials quenched from the melt and DFT then relaxed. One cell's values scatter about the glass's. Springs kept the hot anions from pairing. So fast a quench leaves more disorder than a real glass has, and the composition may really crystallise or unmix. VASP then calculated the cells in r²SCAN+rVV10 at one k-point, without spin. A cell counts as relaxed if no force is over 0.15 eV/Å. A learned potential proposes how the ions follow a strain or a field, and directions in which it slides are pinned. That can leave one cell's modulus a fifth too high. The moduli are Voigt's averages, an upper bound. Neighbours are counted within 1.32 times the cation's usual distance to its three nearest anions, and their means are over the cations. The mean bond length averages each kind of bond's median. The formation energy is from the elements' crystals and molecules, whose runs had their own cutoff and k-meshes, with no correction. The electrons' responses are plain r²SCAN's. The spectrum is of independent electrons on a finer mesh, with the empty bands raised by HSE06's shift. Tauc's line is fitted where α is 30,000 to 200,000 per cm, and no gap is given where it ends well below the cells' lowest transitions. The index is at 633 nm, from ε∞ in a finite field, with that spectrum's dispersion.", "check_against_measurements": {"summary": "Against measurements on dense films and bulk glasses of oxides and oxynitrides, this method's mean error, and its root-mean-square error in a change, were: density 1% low and 5% (45 cases); Young's modulus 18% low and 21% (29 cases); index 1% high and 3% (34 cases); dielectric constant κ 3% low and 37% (76 cases); Tauc gap 13% low and 23% (31 cases, and 1 with no value). Over amorphous materials of all sorts, they were 1% high and 2% for 50 bond lengths, and 1% high and 13% for 53 coordination numbers. No formation energy or thermal conductivity was compared.", "properties": {"density": {"bar": "met", "least_change_taken_as_resolved": "12%"}, "Young's modulus": {"bar": "missed, with an error in a change of 21% (23% among films), against a bar of 11% and 64% for predicting no change", "least_change_taken_as_resolved": "26%"}, "refractive index": {"bar": "missed, with an error in a change of 4.1% among films, against a bar of 3.5% and 19% for predicting no change", "least_change_taken_as_resolved": "7%"}, "dielectric constant κ": {"bar": "missed, with an error in a change of 37% (45% among films), against a bar of 15% and 90% for predicting no change", "least_change_taken_as_resolved": "57%"}, "Tauc gap": {"bar": "missed, with an error in a change of 23%, against a bar of 9% and 39% for predicting no change", "least_change_taken_as_resolved": "26%"}, "mean bond length": {"bar": "missed, with an error in a change of 2.7% among films, against a bar of 2% and 22% for predicting no change", "least_change_taken_as_resolved": "4%"}, "mean coordination number": {"bar": "missed, with an error in a change of 13% (15% among films), against a bar of 10% and 69% for predicting no change", "least_change_taken_as_resolved": "17%"}}}, "atoms_in_the_cell": {"Al": 17, "Hf": 23, "N": 25, "O": 34}, "density_g_per_cm3": 7.899, "youngs_modulus_gpa": 192.111, "mean_coordination": 5.45, "mean_bond_length_angstrom": 2.039, "formation_energy_ev_per_atom": -2.638, "static_dielectric_constant": 22.104, "refractive_index": 2.276, "tauc_gap_ev": 3.251, "bulk_modulus_gpa": 161.566, "shear_modulus_gpa": 73.785, "electronic_dielectric_constant": 4.925, "hse06_gap_between_levels_at_gamma_ev": 3.549, "failures": [], "structure_from_the_learned_potential": {"cubic_cell_side_angstrom": 10.493, "positions_angstrom": {"Al": [[7.333, 8.857, 4.317], [1.989, 0.257, 6.239], [1.439, 4.829, 2.697], [0.574, 6.534, 7.301], [2.351, 7.619, 5.614], [2.848, 8.569, 8.387], [4.729, 2.45, 6.047], [4.775, 5.438, 1.558], [1.979, 10.052, 3.53], [1.995, 3.67, 6.978], [6.878, 5.533, 4.156], [7.462, 9.396, 0.07], [7.296, 7.013, 1.86], [10.128, 1.702, 7.424], [5.973, 1.747, 8.478], [3.581, 2.696, 2.887], [4.206, 4.879, 4.616]], "Hf": [[8.675, 3.594, 2.727], [9.916, 5.974, 0.778], [5.349, 7.66, 9.579], [5.629, 2.605, 0.743], [9.783, 6.529, 4.095], [4.622, 7.902, 3.448], [1.138, 1.862, 1.263], [9.27, 10.03, 2.491], [6.167, 1.099, 3.554], [7.958, 0.358, 6.226], [1.83, 7.909, 1.273], [3.928, 10.283, 0.844], [2.633, 4.849, 10.264], [5.157, 9.836, 6.355], [7.538, 4.144, 6.467], [0.064, 3.98, 9.139], [0.107, 10.04, 9.357], [7.9, 7.448, 7.412], [7.432, 4.81, 9.678], [4.67, 6.059, 7.103], [0.569, 2.084, 4.295], [2.712, 1.383, 8.73], [8.639, 1.948, 0.234]], "N": [[3.22, 9.059, 2.381], [2.082, 0.482, 0.036], [1.764, 10.019, 7.967], [7.25, 2.236, 1.967], [8.324, 5.677, 2.728], [3.779, 6.748, 4.98], [0.634, 6.509, 2.431], [9.153, 4.066, 0.399], [4.602, 8.29, 7.69], [0.859, 5.782, 9.811], [8.944, 10.424, 0.262], [1.164, 2.094, 6.42], [7.241, 8.885, 6.152], [5.858, 5.196, 5.694], [1.337, 3.829, 1.148], [2.129, 1.528, 3.097], [8.025, 0.165, 4.063], [2.276, 3.404, 8.808], [7.054, 2.563, 9.668], [4.678, 1.256, 2.033], [9.909, 1.715, 2.394], [5.444, 9.593, 4.2], [3.771, 1.002, 6.786], [6.502, 6.062, 8.23], [10.379, 1.873, 9.298]], "O": [[3.297, 8.405, 10.121], [5.557, 7.088, 1.287], [3.55, 4.134, 6.284], [2.234, 7.21, 7.408], [0.708, 9.429, 2.415], [3.111, 6.171, 1.435], [9.088, 8.323, 3.858], [8.767, 4.423, 8.146], [0.734, 6.94, 5.482], [2.773, 4.228, 3.662], [6.168, 1.26, 5.579], [9.527, 0.023, 7.552], [8.751, 2.314, 6.466], [4.728, 2.762, 4.276], [6.644, 7.316, 3.655], [0.029, 4.116, 3.798], [3.97, 3.72, 1.327], [7.771, 8.727, 1.704], [7.28, 8.411, 9.122], [8.064, 6.534, 0.213], [7.626, 3.734, 4.433], [6.5, 0.27, 7.771], [5.681, 9.568, 0.117], [4.578, 1.495, 9.623], [4.101, 5.909, 9.217], [5.871, 3.071, 7.309], [5.297, 5.252, 3.202], [0.697, 0.133, 4.811], [6.048, 4.638, 0.597], [2.69, 9.332, 5.196], [9.787, 7.527, 7.872], [0.415, 8.374, 10.431], [0.65, 4.784, 7.179], [8.414, 5.991, 5.679]]}}, "structure_relaxed_by_dft": {"cubic_cell_side_angstrom": 10.469, "positions_angstrom": {"Al": [[7.319, 8.848, 4.288], [1.936, 0.231, 6.257], [1.436, 4.808, 2.615], [0.658, 6.479, 7.598], [2.3, 7.579, 5.651], [2.89, 8.543, 8.4], [4.686, 2.438, 6.043], [4.738, 5.432, 1.549], [1.996, 10.037, 3.538], [1.973, 3.637, 6.972], [6.861, 5.53, 4.141], [7.47, 9.378, 0.06], [7.245, 7.029, 1.872], [10.093, 1.674, 7.439], [5.985, 1.754, 8.456], [3.561, 2.687, 2.876], [4.18, 4.827, 4.606]], "Hf": [[8.66, 3.637, 2.671], [9.881, 6.171, 0.723], [5.439, 7.613, 9.524], [5.609, 2.617, 0.715], [9.804, 6.519, 4.13], [4.609, 7.819, 3.45], [1.147, 1.803, 1.194], [9.278, 9.991, 2.476], [6.158, 1.118, 3.53], [7.9, 0.386, 6.172], [1.861, 7.902, 1.286], [3.989, 10.22, 0.89], [2.637, 4.839, 10.184], [5.107, 9.803, 6.316], [7.518, 4.143, 6.451], [0.042, 3.955, 9.164], [10.337, 9.58, 9.096], [7.945, 7.444, 7.344], [7.419, 4.804, 9.662], [4.642, 6.052, 7.071], [0.552, 2.081, 4.264], [2.692, 1.348, 8.745], [8.65, 1.915, 0.223]], "N": [[3.218, 9.015, 2.426], [2.258, 0.479, 0.1], [1.698, 9.925, 8.016], [7.246, 2.244, 1.934], [8.308, 5.71, 2.709], [3.741, 6.713, 5.004], [0.634, 6.49, 2.411], [9.137, 4.136, 0.373], [4.617, 8.29, 7.705], [0.879, 5.828, 9.643], [8.974, 10.369, 0.19], [1.144, 2.054, 6.424], [7.214, 8.853, 6.129], [5.844, 5.194, 5.675], [1.331, 3.785, 1.063], [2.117, 1.512, 3.094], [8.011, 0.18, 4.035], [2.289, 3.372, 8.794], [7.075, 2.592, 9.632], [4.675, 1.279, 2.04], [9.881, 1.705, 2.37], [5.428, 9.552, 4.168], [3.725, 0.978, 6.784], [6.515, 6.127, 8.191], [10.371, 1.87, 9.284]], "O": [[3.267, 8.335, 10.134], [5.499, 7.106, 1.315], [3.533, 4.1, 6.275], [2.312, 7.15, 7.441], [0.736, 9.428, 2.395], [3.068, 6.14, 1.445], [9.086, 8.309, 3.851], [8.754, 4.5, 8.118], [0.672, 6.953, 5.592], [2.733, 4.213, 3.639], [6.103, 1.253, 5.541], [9.468, 10.468, 7.446], [8.708, 2.315, 6.498], [4.707, 2.812, 4.27], [6.64, 7.309, 3.666], [0.017, 4.11, 3.746], [3.956, 3.725, 1.34], [7.727, 8.743, 1.722], [7.397, 8.447, 9.045], [7.955, 6.578, 0.205], [7.623, 3.753, 4.407], [6.472, 0.281, 7.723], [5.707, 9.523, 0.05], [4.603, 1.52, 9.582], [4.146, 5.873, 9.194], [5.864, 3.07, 7.274], [5.252, 5.308, 3.202], [0.692, 0.124, 4.793], [6.022, 4.654, 0.592], [2.683, 9.297, 5.248], [9.896, 7.742, 7.972], [0.182, 8.153, 0.106], [0.652, 4.766, 7.166], [8.405, 6.013, 5.699]]}}, "run_times": ["melt and quench on the learned potential PET-MAD-S 1.6 (with VASP's single points, to correct its pressure), 6 runs (99 to 104 atoms): 4,081 to 8,728 s each on 4 vCPUs (AMD EPYC, Intel Xeon).", "r²SCAN+rVV10 relaxation in VASP, 6 runs (99 to 104 atoms): 301 to 1,185 s each on 16 vCPUs (AMD EPYC, Intel Xeon).", "r²SCAN response to a field in VASP, 4 runs (99 to 104 atoms): 1,291 to 1,638 s each on 16 vCPUs (AMD EPYC, Intel Xeon).", "r²SCAN+rVV10 force constants in VASP, 4 runs (99 to 104 atoms): 636 to 917 s each on 16 vCPUs (AMD EPYC).", "r²SCAN+rVV10 elastic constants in VASP, 6 runs (99 to 104 atoms): 848 to 1,551 s each on 16 vCPUs (AMD EPYC, Intel Xeon).", "HSE06 levels in VASP, 4 runs (99 to 104 atoms): 133 to 268 s each on 16 vCPUs (AMD EPYC, Intel Xeon).", "r²SCAN optical spectrum in VASP, 4 runs (99 to 104 atoms): 584 to 886 s each on 16 vCPUs (AMD EPYC, Intel Xeon)."]}